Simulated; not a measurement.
{"formula": "ZrNi5P", "space_group": "P4/mmm", "property": "plasma frequency and Fermi velocity", "method": {"name": "r²SCAN", "program": "The DFT code and BoltzTraP2 26.3.1", "known_error": "In our tests on 28 metals, its plasma frequencies missed the measured ones by 13% in the median and were mostly too high, most of all in the magnets Fe and FeSn, at 1.7 and 2.6 times the measured."}, "notes": ["BoltzTraP2 interpolated the bands from 1365 irreducible k-points. The sums over the Fermi surface are at 300 K, without spin–orbit coupling. The plasma frequency is Drude's, unscreened. All electrons are taken to have one mean free path λ, which isn't calculated. Correlations that make electrons heavier are left out."], "values": {"plasma_frequency_eV": 2.59, "rms_fermi_velocity_1e5_m_per_s": 2.54, "resistivity_times_mean_free_path_1e-16_ohm_m2": 22.1, "lowest_plasma_frequency_eV": 2.43, "highest_plasma_frequency_eV": 2.66, "resistivity_times_mean_free_path_along_best_axis_1e-16_ohm_m2": 18.9, "resistivity_times_mean_free_path_along_worst_axis_1e-16_ohm_m2": 33.1}, "structure": {"cell": {"a": 3.677, "c": 6.411}, "sites": [["Zr", "1a", 0, 0, 0], ["Ni", "1c", 0.5, 0.5, 0], ["Ni", "4i", 0, 0.5, 0.2987], ["P", "1d", 0.5, 0.5, 0.5]], "relaxed_in": "r²SCAN", "starting_structure": "a calculated one from the Alexandria database"}, "ground_state": {"method": "r²SCAN", "program": "dft", "energy_above_hull_meV_per_atom": 98, "magnetic_order": "none"}, "notes_on_the_results": {"notes": ["The plasma frequency is 2.66 eV in the ab plane and 2.43 along c, with a root mean square of 2.59. On their own k-mesh, these sums have 0.49 states per eV and atom at the Fermi level.", "The resistivity times λ is 18.9 × 10⁻¹⁶ Ω m² in the ab plane and 33.1 along c, with a harmonic mean of 22.1."]}, "run_times": {"this_property": ["r²SCAN single point with band energies, 5 runs (7 atoms, 486 k-points): from 14 s to 26 s (both of those: bands at 320 k-points) on 4 vCPUs, summing to 1.7 min.", "r²SCAN single point with band energies, 2 runs (7 atoms, 486 k-points): 12 s (bands at 550 k-points) and 17 s (bands at 1,365 k-points) on 16 vCPUs (AMD EPYC).", "BoltzTraP2, band interpolation and Boltzmann transport, 4 runs (7 atoms, 3 bands): from 4 s (90 irreducible k-points) to 12 s (1,365 irreducible k-points) on 4 vCPUs (AMD EPYC), summing to 26 s.", "Together these used 16 vCPU-minutes."]}}